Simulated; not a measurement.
{"formula": "Ni5PdSe8", "space_group": "F-43m", "property": "magnetic moments under pressure", "method": {"name": "r²SCAN, from cells of slightly less and more volume with the shape and atoms relaxed, at 0 K", "program": "dft", "known_error": "In our tests of r²SCAN on three strongly magnetic metals, the net moment's fall with pressure was within 12% of the measured one in two of them, but three times too small in YFe₂, and in 29 crystals whose d ln m/d ln V was 1 or more, another meta-GGA found no magnetic order in half, and typically differed by a factor of two in the rest."}, "notes": ["The remaining notes are on the crystal's structure and ground state.", "Without a U, r²SCAN can turn an insulating sulfide or selenide with moments into a metal, as r²SCAN did GaV₄S₈ in our tests, though most such metals had no gap in HSE06 either."], "caution": "The crystal's structure or ground state is in some doubt; see the notes after the results.", "values": {"log_moment_slope_with_log_volume": 8.58, "hydrostatic_bulk_modulus_GPa": 92.4}, "structure": {"cell": {"a": 10.059}, "sites": [["Ni", "4a", 0, 0, 0], ["Ni", "16e", 0.6253, 0.6253, 0.6253], ["Pd", "4c", 0.25, 0.25, 0.25], ["Se", "16e", 0.3886, 0.3886, 0.3886], ["Se", "16e", 0.8665, 0.8665, 0.8665]], "relaxed_in": "r²SCAN", "starting_structure": "a calculated one from the Alexandria database"}, "ground_state": {"method": "r²SCAN", "program": "dft", "energy_above_hull_meV_per_atom": 13, "magnetic_order": "ferrimagnetic"}, "notes_on_the_results": {"notes": ["With 2% less and more volume (steps of 0.02 in ln V), and the shape and atoms relaxed, in the same magnetic order, the pressure changes by +1.96 and −1.74 GPa, which is a bulk modulus of 92.4 GPa.", "The integral of the spin density's size, which is 0.18 μB per atom, changes by −16.42% when squeezed and by +17.91% when stretched, so d ln m/d ln V is 8.58. The net moment changes by +0.022 and −0.035 μB per formula unit.", "The remaining notes are on the crystal's structure and ground state.", "DFT often gives a metal weak moments that the real one lacks, so this one's may not be real."]}, "run_times": {"this_property": ["r²SCAN relaxation in a fixed cell, 3 runs (14 atoms, 7×7×7 k-mesh, spin-polarised): from 22 s (2 steps) to 33 s (3 steps) on 16 vCPUs (AMD EPYC), summing to 85 s."]}}